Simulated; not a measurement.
{"formula": "CaCuCrTe3", "space_group": "P2_1/m", "property": "magnetic ground state among collinear orders", "method": {"name": "r²SCAN+rVV10", "program": "dft", "known_error": "On insulators without a U in our tests, it told rightly whether a magnet has a net moment or is an antiferromagnet in 124 of 135, missed measured ordered moments by 0.4 μB on average, and gave an order to 9 of 22 that really have none. Its competing phases and elements may have used any of our builds. Put on one zero, their energies agreed within 0.13 meV per atom in nine of ten, but about one magnetic run in fifty ended in another state."}, "notes": ["The moments are spins alone, and a site's is that within a sphere whose radius is about 0.4 of its atom's shortest bond.", "A label such as Te1 counts that element's sites, in the structure's order.", "The values with spin–orbit coupling rest on a further run, with no atom moved and the spins started along c. All the others leave it out."], "caution": "Some of these results are doubtful; see the notes after them.", "values": {"magnetic_order": "antiferromagnetic", "kind_of_order_is_decided_in_this_method": true, "net_moment_μB_per_formula_unit": 0.0, "site_moments_μB": {"Cr": [3.18, -3.18], "Te1": [0.08, -0.08], "Te2": [0.14, -0.14]}, "with_spin_orbit": {"sizes_of_spin_moments_μB": {"Cr": 3.2}}, "without_it_on_the_same_k_points": {"sizes_of_spin_moments_μB": {"Cr": 3.19}}, "list_of_orders": [{"order": "the ground state's order (spins opposed in none of the Cr–Cr pairs at 4.07 Å, none at 7.01 Å and all at 7.64 Å)", "energy_meV_per_magnetic_atom": -3.8}, {"order": "spins opposed in none of the Cr–Cr pairs at 4.07 Å, all at 7.01 Å and none at 7.64 Å", "energy_meV_per_magnetic_atom": -2.7}, {"order": "spins opposed in none of the Cr–Cr pairs at 4.07 Å, all at 7.01 Å and all at 7.64 Å", "energy_meV_per_magnetic_atom": -1.5}, {"order": "parallel spins", "energy_meV_per_magnetic_atom": 0}, {"order": "spins opposed in all of the Cr–Cr pairs at 4.07 Å, none at 7.01 Å and none at 7.64 Å", "energy_meV_per_magnetic_atom": 31}]}, "structure": {"cell": {"a": 8.118, "b": 4.096, "c": 9.228, "beta": 102.27}, "sites": [["Ca", "2e", 0.1818, 0.25, 0.2639], ["Cu", "2e", 0.0669, 0.25, 0.5747], ["Cr", "2e", 0.6646, 0.25, 0.1582], ["Te", "2e", 0.1134, 0.25, 0.8689], ["Te", "2e", 0.567, 0.25, 0.8546], ["Te", "2e", 0.7389, 0.25, 0.4662]], "relaxed_in": "r²SCAN+rVV10", "starting_structure": "a calculated one from the Open Quantum Materials Database"}, "ground_state": {"method": "r²SCAN+rVV10", "program": "dft", "energy_above_hull_meV_per_atom": 75}, "notes_on_the_results": {"notes": ["By their coarse meshes of k-points, the list's energies can be several meV off.", "Spins are parallel out to 7.08 Å, and opposed in all of the Cr–Cr pairs at 7.64 Å and in all at 7.68 Å. The spins form (001) layers 2.9 to 6.2 Å apart, two up and two down.", "This is the lowest state found from ten collinear starts. The list's distances and energies, per Cr, are from rougher runs with fewer k-points, on the structure relaxed from parallel spins. With the full k-points, and relaxed only where that promised a gain, this state lies 3.7 meV per Cr below parallel spins. Relaxing this order promised next to no gain, so its structure is the one to which the parallel start relaxed. The list leaves out further states, from +13.5 up.", "Calculated moments can open a gap as narrow as this crystal's in one that is really a metal, as r²SCAN's do in TaSe₂, though a real gap may also be wider."]}}